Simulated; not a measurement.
{"formula": "EuVO4", "space_group": "I4_1/a", "property": "lattice thermal conductivity", "of": {"temperature_K": 600}, "method": {"name": "the phonons' Boltzmann equation with three-phonon, four-phonon and isotope scattering but none by spins, and wave-like tunnelling between branches, on forces from r²SCAN", "program": "The DFT code, phono3py 4.13 and FourPhonon 1.3, with our own scripts for the force constants", "known_error": "In our test of r²SCAN near 300 K on 44 crystals that are bonded in three dimensions, it lay typically 13% above single crystals' measured values and 50% above polycrystals', and one in ten was off by a factor of 2. None of those was a metal or a magnet, or held hydrogen."}, "notes": ["The crystal is taken as perfectly ordered, and any mixing of its elements on one kind of site, as in a solid solution, would usually lower the conductivity, and greatly if their masses differ widely.", "The conductivity is a mean over directions, for the perfect lattice as it is at 0 K, whether or not that survives to this temperature.", "The force constants were fitted to the forces in 118 randomly displaced supercells, with Born charges found by perturbation theory with PBEsol+U, on the crystal as relaxed in that, with a U of 8.8 eV on Eu and 2.4 eV on V.", "The forces are those of the ferromagnetic state that was calculated, at 0 K. Heat that the spins carry is left out, and so is their scattering of phonons. That scattering would lower the lattice's part, above all where the spins are disordered. In our test at 300 K, MnF₂, MnO and MnTe, and NiO and Fe₂O₃ with a U, came out at 0.7 to 1.4 times their measured conductivities, but Cr₂O₃ at 3.4 times.", "The strongest bonds set the cubic forces' share, which says little of a loosely held atom.", "The carriers' medians are weighted by the heat that each mode carries, and that of the free path needn't be the product of the other two. These medians follow whichever modes still carry the heat, so more scattering can raise them.", "Branches are counted from the lowest at each wavevector.", "The phonons' mesh has 810 wavevectors, and a listed mode's share of the heat is that of all its equivalent wavevectors together. The modes nearest Γ also stand for the longer waves that the mesh misses, so their shares, and those of the lowest frequencies, depend on the mesh.", "Tunnelling between branches is in the conductivity, and is left out of the shares of the heat and of the medians.", "The heat capacity and the diffusivity too are the vibrations' alone.", "Wavevectors q are in the reciprocal axes of the conventional cell.", "The remaining notes are on the crystal's structure and ground state.", "A real form can lie above another if it is made at high pressure or temperature. DFT can also misrank two forms, as r²SCAN puts rutile above anatase, and hcp Co above bcc.", "r²SCAN puts Eu's filled 4f levels too high, which narrows the gap of a compound of divalent Eu or closes it, and its volume can be 5% too small. It also binds trivalent Eu too weakly, by about 0.6 eV for each Eu atom beyond its usual error, in our test against measurement.", "Beside the open 4f shell of trivalent Ce, Eu or Yb, the gap in r²SCAN usually opens at the 4f levels, and was 4 to 8 times too narrow in our tests on five oxides.", "r²SCAN can choose the wrong magnetic order, or give one to a crystal that really has none."], "caution": "The crystal's structure or ground state is in some doubt; see the notes after the results.", "structure": {"origin_choice": 2, "cell": {"a": 5.094, "c": 11.4}, "sites": [["Eu", "4a", 0, 0.25, 0.125], ["V", "4b", 0, 0.25, 0.625], ["O", "16f", 0.1404, 0.0007, 0.7054]], "relaxed_in": "r²SCAN", "starting_structure": "a calculated one from the Materials Project"}, "values": {"conductivity_W_per_m_K": 3.3, "conductivity_by_axis_W_per_m_K": {"a": 3.5, "b": 3.5, "c": 2.9}, "isotopically_pure_conductivity_W_per_m_K": 3.3, "conductivity_in_100_nm_grains_W_per_m_K": 2.7, "conductivity_by_axis_within_one_100_nm_grain_W_per_m_K": {"a": 2.9, "b": 2.9, "c": 2.4}, "frequency_below_which_heat_is_carried_in_100_nm_grains_cm-1": {"50%": 77, "90%": 311}, "percent_of_heat_by_the_lowest_three_branches_in_100_nm_grains": 65, "lattice_thermal_diffusivity_mm2_per_s": 1.1, "isochoric_heat_capacity_MJ_per_m3_K": 3.09, "heat_carriers": {"median_free_path_nm": 15, "median_speed_km_per_s": 2.9, "median_lifetime_ps": 4.1, "percent_of_heat_capacity_that_carries_half_the_heat": 0.87}, "frequency_below_which_heat_is_carried_cm-1": {"50%": 64, "90%": 263}, "percent_of_heat_by_frequency_cm-1": {"0 to 50": 35, "50 to 100": 35, "100 to 150": 11, "150 to 200": 5, "200 to 250": 3, "250 to 300": 2, "300 to 350": 2, "350 to 400": 2, "over 400": 5}, "percent_of_heat_by_branch": {"1": 28, "2": 22, "3": 22, "4": 2, "5": 4, "6": 3, "7 to 36": 19}, "modes_that_carry_the_most_heat": [{"branch": 3, "at": "q = (1/9, 0, 0)", "equivalent_wavevectors": 4, "frequency_cm-1": 44, "speed_km_per_s": 6.1, "lifetime_ps": 13, "percent_of_heat": 4.9}, {"branch": 1, "at": "q = (1/9, 0, 0)", "equivalent_wavevectors": 4, "frequency_cm-1": 24, "speed_km_per_s": 4.0, "lifetime_ps": 25, "percent_of_heat": 3.9}, {"branch": 3, "at": "q = (1/9, 0, 1/5)", "equivalent_wavevectors": 8, "frequency_cm-1": 55, "speed_km_per_s": 5.8, "lifetime_ps": 6.5, "percent_of_heat": 3.3}, {"branch": 1, "at": "q = (1/9, 0, 1/5)", "equivalent_wavevectors": 8, "frequency_cm-1": 28, "speed_km_per_s": 2.9, "lifetime_ps": 25, "percent_of_heat": 3.2}, {"branch": 2, "at": "q = (1/9, 0, 0)", "equivalent_wavevectors": 4, "frequency_cm-1": 24, "speed_km_per_s": 3.2, "lifetime_ps": 25, "percent_of_heat": 2.6}, {"branch": 1, "at": "q = (1/9, 1/9, 0)", "equivalent_wavevectors": 4, "frequency_cm-1": 30, "speed_km_per_s": 3.5, "lifetime_ps": 26, "percent_of_heat": 2.6}, {"branch": 3, "at": "q = (0, 0, 1/5)", "equivalent_wavevectors": 2, "frequency_cm-1": 32, "speed_km_per_s": 5.5, "lifetime_ps": 23, "percent_of_heat": 2.5}, {"branch": 2, "at": "q = (1/9, 0, 1/5)", "equivalent_wavevectors": 8, "frequency_cm-1": 32, "speed_km_per_s": 3.4, "lifetime_ps": 13, "percent_of_heat": 2.4}], "heat_capacity_weighted_anharmonic_linewidth_percent_of_frequency": 3.5, "cubic_forces_at_classical_thermal_displacements_percent_of_harmonic": 21, "four_phonon_percent_of_heat_carrying_phonons_scattering": 7, "tunnelling_percent_of_conductivity": 14}, "ground_state": {"method": "r²SCAN", "program": "dft", "energy_above_hull_meV_per_atom": 12, "magnetic_order": "ferromagnetic", "kind_of_order_is_decided_in_this_method": false}, "notes_on_the_results": {"notes": ["The conductivity would be 7% higher without four-phonon scattering, and unchanged in the relaxation-time approximation.", "Our own correction for the longest sound waves, which phono3py's mesh samples poorly, gives 12% of the conductivity.", "The grains' walls are taken to scatter every phonon. The conductivity in grains includes 0.47 W/(m K) of tunnelling, which was calculated again with the walls' scattering added to the modes' widths. The values by axis within one grain include tunnelling.", "Tunnelling isn't calculated again for the mean values without four-phonon scattering and with one isotope of each element, but is held at 0.47 W/(m K).", "By the fitted force constants, the lowest optical mode at Γ is 115 cm⁻¹, moving the atoms mostly perpendicular to c, with 95% of its kinetic energy on Eu; and the lowest mode of the waves that double the cell, at the zone-boundary point q = (0, 0, 1), is 76 cm⁻¹, moving the atoms mostly perpendicular to c, with 69% of its kinetic energy on Eu, 18% on O and 13% on V. A mode can be low because its atoms are heavy, so these shares needn't show which atom is held most loosely.", "A separate calculation of its harmonic spectrum, by frozen waves, found no imaginary mode at its own wavevectors.", "The remaining notes are on the crystal's structure and ground state.", "The crystal lies 12 meV per atom above another structure of this formula, one from the Materials Project in space group I4_1/amd.", "Its Eu has a moment of about 6 μB, which marks it as trivalent, or nearly so. The real trivalent ion has no moment in its ground state, since its orbital moment, which is left out here, cancels its spin. r²SCAN also puts its one empty majority-spin 4f level at or just above the Fermi level, which closes any real gap or makes it far too narrow.", "The magnetic order is undecided, since the lowest states are too close to rank with confidence.", "The gap depends on the order: in r²SCAN and on the same k-points, another state, with opposed spins and no net moment, has a gap that is 0.08 eV wider."]}, "run_times": {"this_property": ["Drawing of randomly displaced supercells: 2 s on 4 vCPUs (Intel Xeon).", "r²SCAN single point, 122 runs (spin-polarised): from 30 s (36 atoms, 48 k-points) to 2.9 min (60 atoms, 30 k-points) on 16 vCPUs, summing to 2.4 h.", "PBEsol+U single point, 5 runs (12 atoms, spin-polarised): from 8 s (75 k-points) to 24 s (256 k-points) on 4 vCPUs (AMD EPYC), summing to 59 s.", "PBEsol+U search for the lowest filling of the orbitals, 2 runs (12 atoms, 16 k-points, spin-polarised, light settings): 5 to 38 s each on 4 vCPUs (AMD EPYC).", "PBEsol+U relaxation (12 atoms, 75 k-points, spin-polarised, 5 steps): 15 s on 4 vCPUs (AMD EPYC).", "PBEsol+U single point with band energies (12 atoms, 256 k-points, bands at 81 k-points, spin-polarised): 9 s on 16 vCPUs (AMD EPYC).", "PBEsol+U single point with band energies (12 atoms, 256 k-points, bands at 13 k-points, spin-polarised): 22 s on 4 vCPUs (AMD EPYC).", "PBEsol+U DFPT permittivity and Born charges with their ground state (12 atoms, 128 k-points, 128-point k-mesh for the field's response in a reduced basis, 672-point k-mesh for the sum of the electric susceptibility, spin-polarised): 3.2 min on 16 vCPUs (AMD EPYC).", "phono3py and FourPhonon, phonon Boltzmann transport with three-phonon scattering and randomly sampled four-phonon processes, after a fit of force constants to given forces (12 atoms, 810 three-phonon q-points): 3.2 min on 16 vCPUs (AMD EPYC).", "Together these used 41 vCPU-hours."]}}